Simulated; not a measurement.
{"formula": "Hf2V3W", "space_group": "R-3m", "property": "magnetic ground state among collinear orders", "method": {"name": "r²SCAN", "program": "dft", "known_error": "On metals of V to Ni other than oxides and halides in our tests, it told rightly whether a magnet has a net moment or is an antiferromagnet in 82 of 96, made strong magnets' net moments 14% too large on average, and gave moments to 13 of 22 that have no magnetic order. Its competing phases and elements may have used any of our builds. Put on one zero, their energies agreed within 0.13 meV per atom in nine of ten, but about one magnetic run in fifty ended in another state."}, "notes": ["The moments are spins alone, and a site's is that within a sphere whose radius is about 0.4 of its atom's shortest bond.", "The values with spin–orbit coupling rest on a further run, with no atom moved and the spins started along c. All the others leave it out.", "Moments that are too large can reverse the polarisation's sign, as they do in iron.", "In our tests r²SCAN made most magnetic metals' net moments too large, a few by over half. A weak moment can be several times too large, and even a large one may not be real."], "caution": "Some of these results are doubtful; see the notes after them.", "values": {"magnetic_order": "ferrimagnetic", "kind_of_order_is_decided_in_this_method": false, "net_moment_μB_per_formula_unit": 0.3, "magnetisation_T": 0.035, "site_moments_μB": {"V": [0.41, -0.64]}, "spin_polarisation_at_fermi_level_percent": -4, "with_spin_orbit": {"sizes_of_spin_moments_μB": {"V": {"from": 0.34, "to": 0.55}}, "net_spin_moment_μB_per_formula_unit": 0.16}, "without_it_on_the_same_k_points": {"sizes_of_spin_moments_μB": {"V": {"from": 0.44, "to": 0.67}}, "net_spin_moment_μB_per_formula_unit": 0.29}, "list_of_orders": [{"order": "parallel spins (0.3 μB on V)", "energy_meV_per_magnetic_atom": 0}, {"order": "the ground state's order (spins opposed in 2/3 of the V–V pairs at 2.63 Å)", "energy_meV_per_magnetic_atom": 0.0}, {"order": "no moments", "energy_meV_per_magnetic_atom": 3.7}]}, "structure": {"cell": {"a": 5.285, "c": 12.413}, "sites": [["Hf", "6c", 0, 0, 0.3744], ["V", "9d", 0.5, 0, 0.5], ["W", "3a", 0, 0, 0]], "relaxed_in": "r²SCAN", "starting_structure": "a calculated one from the Alexandria database"}, "ground_state": {"method": "r²SCAN", "program": "dft", "energy_above_hull_meV_per_atom": 14}, "notes_on_the_results": {"notes": ["By their coarse meshes of k-points, the list's energies can be several meV off.", "The polarisation is averaged over about 0.1 eV, and is negative since it favours the minority spin.", "The magnetic order is undecided, since the lowest states are too close to rank with confidence. One of them has a net moment of 1.4 μB per formula unit, and the values are for another. Spins are opposed in 2/3 of the V–V pairs at 2.64 Å. DFT often gives a metal weak moments that the real one lacks, so this one's may not be real.", "This is the lowest state found from seven collinear starts. The list's distances and energies, per V, are from rougher runs with fewer k-points, on the structure relaxed from parallel spins. With the two compared states relaxed and with the full k-points, this state lies 0.9 meV per V below parallel spins."]}}